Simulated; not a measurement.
{"formula": "Ca3Pd2Si2", "space_group": "Pbcm", "property": "orbital make-up of the electronic states", "method": {"name": "r²SCAN, with Löwdin's projections of the states", "program": "our DFT code", "known_error": "In our tests on 61 crystals, our DFT code and VASP agreed within 0.05 eV on a centre and 1 point on a share nine times in ten, but another choice of orbitals often changes a share by 10 to 60% of itself, and typically moves a centre by 0.1 eV, or by 0.3 for an early metal's d and 0.7 for a metal's p."}, "notes": ["Our DFT code projects the states on free atoms' orbitals, made orthogonal by Löwdin's method, and our own script averages over energy, so counts and shares are approximate.", "A shell's centre is the mean energy of the middle 80% of its filled states, over all its element's atoms, and its marks are the means around their 10% and 90% points. Its count includes its share of the bonds, so a formally empty shell has one too.", "Energies are from the Fermi level, and states are counted down to −12 eV, or −17 for Si 3p. A shell may have gaps between its marks, so its centre is a mean and needn't be a level. Weight in a distant band can pull a mark far out, and the centre too.", "Densities of states are of both spins, and are converged to about 5%, except beside narrow peaks and in dips. Those at the Fermi level are averaged over about 0.1 eV, so beside a steep edge they take in its tail.", "The rest of the states lies in shells that aren't named, such as most elements' outer s, or in no orbital, as between the atoms. Most metals' empty p shells aren't projected on, so their neighbours' counts and shares take in part of that weight.", "The empty d shell of Ca is projected on for the shares, and not for the counts.", "The d shell of Ca is wide enough to take in part of the neighbours' states, so its weight at the Fermi level can be too high."], "values": {"filled_shells": {"Pd 4d": {"electrons_per_atom": 9.4, "centre_eV": -3.66, "lower_mark_eV": -4.8, "upper_mark_eV": -2.5}, "Si 3p": {"electrons_per_atom": 3.7, "centre_eV": -2.31, "lower_mark_eV": -4.8, "upper_mark_eV": -0.5}}, "states_at_the_fermi_level_per_eV_per_atom": 0.3, "mean_states_per_eV_per_atom_in_ranges_from_the_fermi_level": {"−1.5 to 0 eV": 0.45, "−0.3 to 0 eV": 0.4, "0 to 0.3 eV": 0.28, "0 to 1.5 eV": 0.48}, "shares_at_the_fermi_level_percent": {"Si 3p": 39, "Ca 3d": 30, "Pd 4d": 17, "the rest": 14}, "states_at_the_fermi_level_per_eV_per_atom_of_its_element": {"Ca 3d": 0.21, "Pd 4d": 0.18, "Si 3p": 0.42}}, "structure": {"cell": {"a": 5.632, "b": 8.066, "c": 13.287}, "sites": [["Ca", "4d", 0.1494, 0.2412, 0.25], ["Ca", "8e", 0.3679, 0.6156, 0.6055], ["Pd", "8e", 0.1255, 0.5259, 0.088], ["Si", "4c", 0.1076, 0.25, 0], ["Si", "4d", 0.334, 0.5908, 0.25]], "relaxed_in": "r²SCAN", "starting_structure": "a calculated one from the Alexandria database"}, "ground_state": {"method": "r²SCAN", "program": "our DFT code", "energy_above_hull_meV_per_atom": 0, "magnetic_order": "none"}, "notes_on_the_results": {"notes": ["Within 1.5 eV of the Fermi level the density of states, per eV and atom and averaged over about 0.1 eV, is highest (0.70) at −1.05 eV. Within 1.5 eV of the Fermi level it is lowest (0.26) at +0.10 eV."]}, "run_times": {"this_property": ["Our DFT code, r²SCAN single point with density of states, 2 runs (28 atoms, 105 k-points, 480-point k-mesh for the density of states): 66 to 78 s each on 16 vCPUs (AMD EPYC).", "Of these, the runs added for the analysis of the shells (methods run: r²SCAN) used 21 vCPU-minutes.", "Of these, the runs added for the analysis of the Fermi level (methods run: r²SCAN) used 18 vCPU-minutes.", "A calculation may also rest on runs that weren't added for it."]}}